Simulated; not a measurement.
{"formula": "YPt2In", "space_group": "Amm2", "property": "electric field gradients and quadrupole couplings", "method": {"name": "r²SCAN", "program": "dft", "known_error": "These runs use's own PAW data, which differ from the ground state's."}, "notes": ["The gradients are for atoms at rest. Vzz is the tensor's principal value of largest size. A coupling is the size of eQVzz/h, for the isotope's tabulated quadrupole moment Q (Stone, IAEA, INDC(NDS)-0833, 2021). A site's number counts its element's sites in the structure's order.", "Spin–orbit coupling is left out, which can move the gradients at and beside Pt and In. In our tests it moved some heavy elements' by next to nothing, and Bi's in Bi₂Se₃ by over half."], "caution": "Some of these results are doubtful; see the notes after them.", "structure": {"cell": {"a": 4.245, "b": 3.763, "c": 10.243}, "sites": [["Y", "2a", 0, 0, 0], ["Pt", "2a", 0, 0, 0.2726], ["Pt", "2b", 0.5, 0, 0.4414], ["In", "2b", 0.5, 0, 0.71]], "relaxed_in": "r²SCAN", "starting_structure": "a calculated one from the Alexandria database"}, "values": {"sites": {"Y": {"Vzz_1e21_V_per_m2": -2.53, "asymmetry": 0.28}, "Pt1": {"Vzz_1e21_V_per_m2": -20.1, "asymmetry": 0.45, "Vzz_axis": "along a"}, "Pt2": {"Vzz_1e21_V_per_m2": 26.7, "asymmetry": 0.73, "Vzz_axis": "along b"}, "In": {"Vzz_1e21_V_per_m2": -6.65, "asymmetry": 0.95, "isotope": "115In", "quadrupole_coupling_size_MHz": 124, "highest_NQR_line_MHz": 19.1}}}, "ground_state": {"method": "r²SCAN", "program": "dft", "energy_above_hull_meV_per_atom": 52, "magnetic_order": "none"}, "notes_on_the_results": {"notes": ["By Löwdin's projections in the DFT code, Pt1's d orbitals hold 9.11 electrons, and dxy + dx²−y² − (dxz + dyz)/2 − dz² is +0.04, with z along the axis of Vzz; Pt2's d orbitals hold 9.08 electrons, and dxy + dx²−y² − (dxz + dyz)/2 − dz² is −0.07, with z along the axis of Vzz. These counts move charge from anions to cations, so they compare only between sites with like neighbours, and to about 0.03 electron. A positive imbalance makes Vzz more positive, but uneven p orbitals, which aren't counted, often outweigh it.", "The gradient at Pt1 and Pt2 is what is left of large parts that cancel.", "At Y and In, a coarser mesh of k-points may change the gradient by up to a quarter, or by 0.04 × 10²¹ V/m² where it is small.", "We haven't compared a gradient at Pt1 and Pt2 with measurement, so the known error doesn't cover it.", "Where the asymmetry is near 1, Vzz's sign and axis say little.", "The remaining notes are on the crystal's structure and ground state.", "The crystal lies 52 meV per atom above another structure of this formula, one from the Materials Project in space group P6_3/mmc."]}, "run_times": {"this_property": ["r²SCAN single point with electric field gradients (4 atoms, 12,160 k-points): 4.2 min on 4 vCPUs (Intel Xeon).", "r²SCAN single point with electric field gradients on a coarser k-mesh as a check (4 atoms, 4,860 k-points): 37 s on 4 vCPUs (Intel Xeon).", "r²SCAN single point (4 atoms, 2,560 k-points): 2.0 min on 4 vCPUs (Intel Xeon).", "Together these used 27 vCPU-minutes."]}}